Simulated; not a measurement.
{"formula": "Ag3SbS4", "space_group": "I-42m", "property": "surface energy and band edges", "of": {"face": "(1 1 2)", "terminations": ["half a plane of S, with Ag3Sb at 2.38 Å beneath it as cut", "half a plane of S, with 3 S at 0.17 Å beneath it as cut"]}, "method": {"name": "r²SCAN on a slab", "program": "dft"}, "notes": ["The cut leaves half of one plane on each side, and a face that ends in a whole plane can have very different values.", "The cut breaks 7.8 Ag–S (2.54 to 2.58 Å) and 0.9 Sb–S (2.38 Å) bonds per nm², for the two new faces together.", "The slab's two sides differ, so its energy and stress are their means, and any pair of numbers is in the order of the terminations.", "The slab is bare and stoichiometric. A learned potential (PET-OMat) chose its cut.", "The values leave out spin–orbit coupling.", "The remaining notes are on the crystal's structure and ground state.", "r²SCAN puts Cu's and Ag's filled d levels too high, so such a compound's gap is typically 0.6 to 1.1 eV too narrow, and can close."], "caution": "Some of these results are doubtful; see the notes after them.", "structure": {"cell": {"a": 5.813, "c": 11.484}, "sites": [["Ag", "2a", 0, 0, 0], ["Ag", "4d", 0, 0.5, 0.25], ["Sb", "2b", 0, 0, 0.5], ["S", "8i", 0.2356, 0.2356, 0.3796]], "relaxed_in": "r²SCAN", "starting_structure": "a calculated one from the Open Quantum Materials Database", "slab": {"atoms": 96, "thickness_A": 20.1, "surface_cell": {"a": 8.22, "b": 14.12, "gamma": 90.0}}}, "values": {"mean_surface_energy_J_per_m2": null, "ionisation_energy_eV": null, "electron_affinity_eV": null}, "ground_state": {"method": "r²SCAN", "program": "dft", "energy_above_hull_meV_per_atom": 14, "magnetic_order": "none"}, "notes_on_the_results": {"notes": ["As cut, the slab has an electric field inside, from a polar cut or from charge that passes between its sides, and it wasn't relaxed. Another termination of this face needn't have one. Such a field tilts a slab's levels, and makes its energy depend on its thickness. So its figures are unreliable, and none is given as a value."], "on_the_method": {"known_error": "None applies, since it gives no value."}}, "run_times": {"this_property": ["The learned potential PET-OMat, first guess at the structure, which DFT may not use (8 atoms): 8 s on 4 vCPUs (Intel Xeon).", "The learned potential PET-OMat, screening and relaxations of candidate slabs, 3 runs (at most 128 atoms): from 62 s (1 face) to 5.5 min (13 faces) on 16 vCPUs, summing to 7.6 min.", "r²SCAN relaxation in a fixed cell, 5 runs (cell with vacuum): from 33 s (48 atoms, 8 k-points, 6 steps) to 96 s (48 atoms, 12 k-points, 8 steps) on 16 vCPUs, summing to 4.8 min.", "r²SCAN single point, 6 runs: from 11 s (24 atoms, 9 k-points, cell with vacuum) to 83 s (16 atoms, 88 k-points) on 4 vCPUs, summing to 5.1 min.", "r²SCAN single point, 8 runs: from 15 s (32 atoms, 16 k-points, cell with vacuum) to 7.2 min (96 atoms, 28 k-points, cell with vacuum) on 16 vCPUs, summing to 15 min.", "r²SCAN single point with band energies, 2 runs (cell with vacuum): 66 s (32 atoms, 25 k-points, bands at 28 k-points) and 2.5 min (48 atoms, 16 k-points, bands at 16 k-points) on 16 vCPUs (Intel Xeon).", "r²SCAN single point with band energies, 2 runs (8 atoms, bands at 1 k-point): 10 s (5×5×5 k-mesh) and 12 s (75 k-points) on 4 vCPUs (Intel Xeon).", "HSE06 single point with band energies (8 atoms, 75 k-points, bands at 4 k-points): 31 s on 16 vCPUs (Intel Xeon).", "HSE06 single point (24 atoms, 9 k-points, cell with vacuum): 70 s on 16 vCPUs (Intel Xeon).", "Together these used 9.0 vCPU-hours.", "These runs were for 4 cuts of its faces together."]}}